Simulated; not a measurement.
{"formula": "ScSiTe3", "space_group": "P-31m", "property": "self-trapping of a carrier as a small polaron", "of": {"carrier": "hole"}, "method": {"name": "r²SCAN+rVV10 supercell at one k-point, searched from several distortions in PBEsol, with the carrier's self-interaction avoided by taking its energy from an orbital of the distorted, neutral cell and its forces from a run with a twentieth of it", "program": "VASP 6.6.1, with our DFT code for the permittivities", "known_error": "In 34 cases in oxides and halides, of which only three were free holes, it agreed with measurement on whether a carrier traps itself."}, "notes": ["A starting distortion around a single atom was calculated for Te and Sc, and for no other element.", "The values leave out spin–orbit coupling.", "The remaining notes are on the crystal's structure and ground state.", "Without spin–orbit coupling, a narrow gap in r²SCAN+rVV10 of a compound of Sb, Te, Hg or Tl can be too wide as well as too narrow.", "With spin–orbit coupling a gap in r²SCAN+rVV10 is usually too narrow, so it needn't be nearer the real one than the gap without."], "structure": {"cell": {"a": 7.023, "c": 7.161}, "sites": [["Sc", "2c", "1/3", "2/3", 0], ["Si", "2e", 0, 0, 0.1596], ["Te", "6k", 0.3433, 0, 0.2591]], "relaxed_in": "r²SCAN+rVV10", "starting_structure": "a guess, made by putting other elements into another crystal's structure, and relaxing or resizing it with learned potentials"}, "values": {"trapping_energy_eV": 0.0}, "ground_state": {"method": "r²SCAN+rVV10", "program": "our DFT code", "energy_above_hull_meV_per_atom": 0, "magnetic_order": "none"}, "notes_on_the_results": {"notes": ["The supercell has 50 atoms, and its images lie 10.0 Å apart. In that cell, at one mean-value k-point, away from Γ, VASP relaxed five starting distortions with PBEsol, in which none bound the hole, and then the likeliest of them with r²SCAN+rVV10. In r²SCAN+rVV10, at that k-point, the undistorted cell's highest filled orbital is 86% on Te and 9% on Sc, counting only what lies within spheres about the atoms.", "No self-trapped hole was found. From the likeliest starting structure it spread too far to count as localised in both functionals, even when the forces that it exerts on the atoms were artificially increased. So the trapping energy is given as 0. A large polaron, wider than the cell, isn't ruled out."]}, "run_times": {"this_property": ["Our DFT code, r²SCAN single point, 2 runs (10 atoms): 10 s (150 k-points) and 14 s (4×4×4 k-mesh) on 4 vCPUs.", "Our DFT code, r²SCAN single point with band energies (10 atoms, 81 k-points, bands at 66 k-points): 8 s on 16 vCPUs (AMD EPYC).", "Our DFT code, r²SCAN single point with band energies, 3 runs (10 atoms, 81 k-points): from 14 s (bands at 12 k-points) to 22 s (bands at 35 k-points) on 4 vCPUs, summing to 51 s.", "Our DFT code, r²SCAN DFPT Γ-point phonons, permittivity and Born charges with their ground state (10 atoms, 81 k-points, further k-points of its own for the field's response): 59 s on 16 vCPUs (AMD EPYC).", "pydefect, finite-size charge corrections: 2 s on 4 vCPUs (AMD EPYC)."]}}